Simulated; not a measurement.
{"formula": "BaSn2S3", "space_group": "P2_1/m", "property": "lattice thermal conductivity", "of": {"temperature_K": 600}, "method": {"name": "the phonons' Boltzmann equation with three-phonon, four-phonon and isotope scattering, and wave-like tunnelling between branches, on forces from r²SCAN+rVV10", "program": "The DFT code, phono3py 4.13 and FourPhonon 1.3, with our own scripts for the force constants", "known_error": "In our tests near 300 K, some in PBEsol, crystals that were too anharmonic for this method or had imaginary modes came out at 0.3 to 4 times the measured value."}, "notes": ["An element's sites are numbered in the order in which the structure lists them.", "Wavevectors q are in the reciprocal axes of the conventional cell.", "The values leave out spin–orbit coupling.", "The remaining notes are on the crystal's structure and ground state.", "The gap in r²SCAN+rVV10 is typically 20 to 30% too narrow, by our tests."], "caution": "Some of these results are doubtful; see the notes after them.", "values": {"conductivity_W_per_m_K": null}, "structure": {"cell": {"a": 6.162, "b": 13.522, "c": 11.844, "beta": 100.9}, "sites": [["Ba", "2e", 0.1207, 0.25, 0.476], ["Ba", "4f", 0.2067, 0.0782, 0.871], ["Sn", "2e", 0.6169, 0.25, 0.7933], ["Sn", "2e", 0.8427, 0.25, 0.1009], ["Sn", "4f", 0.2212, 0.5511, 0.4488], ["Sn", "4f", 0.4547, 0.1142, 0.2266], ["S", "2e", 0.2484, 0.25, 0.0701], ["S", "2e", 0.5725, 0.25, 0.3785], ["S", "2e", 0.9597, 0.25, 0.7174], ["S", "4f", 0.0876, 0.0792, 0.2897], ["S", "4f", 0.2576, 0.6069, 0.0505], ["S", "4f", 0.408, 0.0714, 0.6138]], "relaxed_in": "r²SCAN+rVV10", "starting_structure": "a measured one from the Crystallography Open Database"}, "ground_state": {"method": "r²SCAN+rVV10", "program": "dft", "energy_above_hull_meV_per_atom": 0, "magnetic_order": "none"}, "notes_on_the_results": {"notes": ["The conductivity isn't settled, since in displacements as large as thermal motion's at 600 K the cubic forces are 31.2% of the harmonic ones, and we trust force constants of the lattice at rest only up to 30%. The fitted force constants give no imaginary phonon.", "Its phonons' widths are on average 8.2% of their frequencies, where we trust this perturbation theory only up to 8%. The solution itself came to 0.57 W/(m K), as a mean over directions. That and the figures below may be far off, and count as no values. In our tests, crystals that were too anharmonic mostly came out at 0.4 to 0.9 times their measured conductivities, but CuI at 4 times. The force constants were fitted to the forces in 70 randomly displaced supercells, with Born charges found by perturbation theory with r²SCAN.", "By direction, the solution came to 0.57 W/(m K) along a, 0.60 along b and 0.53 along c.", "The heat capacity is 1.52 MJ/(m³ K). In displacements as large as classical thermal motion's, the cubic forces are 31% of the harmonic ones. The strongest bonds set that figure, which says little of a loosely held atom. Over all the modes, most of which carry little heat, the phonons' widths are on average 8.2% of their frequencies. Four-phonon collisions make 19% of the scattering of those that carry the heat.", "Half of the heat is carried by phonons below 24 cm⁻¹, and nine tenths below 79, in a spectrum that reaches 336 and whose widest gap runs from 298 to 318. Half is carried by free paths of over 13 nm, in modes that hold 0.35% of the heat capacity. Half is carried by phonons that are faster than 1.9 km/s, and half by those that live longer than 6.2 ps. These medians follow whichever modes still carry the heat, so more scattering can raise them.", "By frequency, in steps of 20 cm⁻¹ from zero, the shares of the heat are 35, 40, 10, 5, 4 and 1%, with 4% above 120. By branch, counted from the lowest at each wavevector, the first 6 carry 30, 22, 17, 3, 2 and 3%, and the other 102 together 24%.", "These are the 8 modes with the largest shares of the heat on this mesh of 135 wavevectors, each with its number of equivalent wavevectors, its frequency, speed and lifetime, and their joint share: branch 3 at q = (0, 0, 1/5), ×2, 19 cm⁻¹, 3.3 km/s, 19 ps, 5.8%; branch 3 at q = (1/9, 0, 0), ×2, 23 cm⁻¹, 3.6 km/s, 11 ps, 4.5%; branch 1 at q = (1/9, 0, 0), ×2, 13 cm⁻¹, 2.1 km/s, 32 ps, 4.3%; branch 1 at q = (0, 1/3, 0), ×2, 19 cm⁻¹, 2.2 km/s, 14 ps, 3.5%; branch 1 at q = (0, 1/3, 1/5), ×4, 17 cm⁻¹, 1.8 km/s, 14 ps, 3.4%; branch 2 at q = (0, 1/3, 1/5), ×4, 22 cm⁻¹, 2.1 km/s, 10 ps, 3.2%; branch 2 at q = (1/9, 0, 0), ×2, 14 cm⁻¹, 2.2 km/s, 19 ps, 3.0%; branch 1 at q = (1/9, 1/3, 0), ×4, 20 cm⁻¹, 1.9 km/s, 10 ps, 2.7%. The modes nearest Γ also stand for the longer waves that the mesh misses, so their shares, and those of the lowest frequencies, depend on the mesh. The four-phonon rates are sampled at random, so the lifetime and share of a mode that is scattered mostly that way can be far off.", "It would be 16% higher without four-phonon scattering, the same with one isotope of each element, and the same by relaxation times. Tunnelling between modes gives 44% of it, or 0.25 W/(m K), which is left out of the shares of the heat above. Our own correction for the longest sound waves, which phono3py's mesh samples poorly, gives 11% of the conductivity. In grains of 100 nm, whose walls scatter every phonon, it is 0.51 W/(m K), or 89% as much. That includes 0.25 W/(m K) of tunnelling, which was calculated again with the walls' scattering added to the modes' widths. Of the heat in those grains, tunnelling aside, half is carried below 27 cm⁻¹ and nine tenths below 86, and the lowest three branches carry 63%. With tunnelling, the conductivity within such a grain is 0.51 W/(m K) along a, 0.55 along b and 0.48 along c. Tunnelling isn't calculated again for the mean values without four-phonon scattering and with one isotope of each element, but is held at 0.25 W/(m K).", "By the fitted force constants, the lowest optical mode at Γ is 32 cm⁻¹, with 53% of its kinetic energy on Sn (32% on Sn4 and 11% on Sn3), 32% on Ba (32% on Ba2) and 15% on S; and the lowest mode of the waves that double the cell, at q = (0, 1/2, 1/2), is 27 cm⁻¹, with 62% of its kinetic energy on Sn (38% on Sn4 and 15% on Sn3), 22% on Ba (14% on Ba2) and 17% on S. Under 40 cm⁻¹ the fit can be off by tens of cm⁻¹, and can hide a weak instability. A mode can be low because its atoms are heavy, so these shares needn't show which atom is held most loosely.", "At 600 K its phonons are strongly damped. Heat then also shifts their frequencies, which is left out, and can change the value by a third or more.", "A separate calculation of its harmonic spectrum, by frozen waves, found no imaginary mode at its own wavevectors.", "The remaining notes are on the crystal's structure and ground state.", "Learned potentials relaxed some other structures of this formula and put them higher, and DFT didn't calculate them, so one may still be lower."]}, "run_times": {"this_property": ["Drawing of randomly displaced supercells: 4 s on 4 vCPUs (AMD EPYC).", "r²SCAN+rVV10 single point, 74 runs: from 14 s (180 atoms, 1 k-point) to 2.7 min (180 atoms, 2×2×2 k-mesh) on 16 vCPUs, summing to 52 min.", "r²SCAN DFPT permittivity and Born charges with their ground state (36 atoms, 20 k-points, further k-points of its own for the field's response): 2.1 min on 16 vCPUs (AMD EPYC).", "phono3py and FourPhonon, phonon Boltzmann transport with three-phonon scattering and randomly sampled four-phonon processes, after a fit of force constants to given forces (36 atoms, 135 three-phonon q-points): 13 min on 16 vCPUs (AMD EPYC).", "Together these used 18 vCPU-hours."]}}